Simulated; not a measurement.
{"formula": "ZnCO3", "space_group": "R-3c", "property": "the elastic constants, and the bulk, shear and Young's moduli, in a hybrid", "method": {"name": "small strains in a hybrid, starting from the crystal as relaxed in HSEsol", "program": "dft", "run_in": "HSEsol", "as_run": ["The DFT code strained the relaxed crystal in HSEsol. Its stresses are corrected for a coarse k-mesh by runs of r²SCAN."], "by_quantity": ["bulk modulus: HSEsol, Hill's mean"], "in_general": "The crystal is strained slightly along each independent direction, in the hybrid that relaxed it and its own magnetic order. Each cell's atoms are relaxed on a coarse k-mesh, and r²SCAN's change of stress on a fine one corrects for that, except in a magnetic or correlated insulator, or where a strain nearly closes r²SCAN's gap. The moduli are Hill's means at 0 K. The DFT code relaxes the crystal and each strained cell's atoms, and gives the stresses. Our own scripts combine them and fit the constants."}, "notes": ["The DFT code strained the relaxed crystal in HSEsol. Its stresses are corrected for a coarse k-mesh by runs of r²SCAN."], "structure": {"cell": {"a": 4.619, "c": 14.838}, "sites": [["Zn", "6b", 0, 0, 0], ["C", "6a", 0, 0, 0.25], ["O", "18e", 0.2761, 0, 0.25]], "relaxed_in": "HSEsol", "starting_structure": "a measured one from the Crystallography Open Database"}, "values": {"bulk_modulus_in_GPa": 141, "shear_modulus_in_GPa": 61, "Young's_modulus_in_GPa": 160}, "notes_on_the_results": {"notes": ["Elastic constants in GPa (atoms relaxed under strains of about 1%, x along a and y in the plane of a and b): C₁₁ = 281, C₁₂ = 124, C₁₃ = 87.3, C₃₃ = 169, C₄₄ = 48.0, C₁₄ = 10.0.", "A polycrystal, by Hill's mean: bulk modulus 141 GPa, shear modulus 61.0 GPa, Young's modulus 160 GPa, Poisson's ratio 0.31.", "Held at the hybrid's lattice and not its own, and with its atoms relaxed, r²SCAN gives a bulk modulus of 151 GPa and a shear modulus of 62.9 GPa."]}, "run_times": {"this_calculation": ["r²SCAN relaxation in a fixed cell for the elastic constants (10 atoms, 200 k-points, 3 steps): 6 s on 4 vCPUs (AMD EPYC).", "r²SCAN relaxation in a fixed cell for the elastic constants, 4 runs (10 atoms, 200 k-points): from 5 s (4 steps) to 6 s (6 steps) on 16 vCPUs (AMD EPYC), summing to 22 s.", "HSEsol relaxation in a fixed cell for the elastic constants, 4 runs (10 atoms, 50 k-points): from 25 s (3 steps) to 43 s (4 steps) on 16 vCPUs, summing to 2.1 min.", "r²SCAN single point for the elastic constants, 8 runs (10 atoms): from 3 s (50 k-points) to 5 s (200 k-points) on 4 vCPUs (AMD EPYC), summing to 32 s.", "Together these used 42 vCPU-minutes."]}}